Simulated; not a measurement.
{"formula": "MnPd", "space_group": "P4/mmm", "property": "relaxed structure and ground state", "method": {"name": "MS2", "program": "VASP 6.6.1", "in_general": "The crystal is relaxed with density functional theory in VASP, a plane-wave PAW code, using MS2, a meta-GGA functional, with spin. DFT starts from a learned potential's guess (PET-MAD or PET-OMat) where that lies near the starting structure, and from the starting structure too where the guess goes far. A few collinear magnetic orders are tried wherever a moment survives, and the relaxation keeps the starting symmetry unless such an order lowers it. All this is at 0 K, for perfectly ordered crystals, without zero-point energy, spin–orbit coupling, a Hubbard U or long-range dispersion forces. VASP gives the energies, forces and stresses, and our own optimiser moves the atoms and the cell, with the stress corrected for the finite cutoff. In our tests, runs on one structure settled in states up to 0.17 eV per atom apart, and volumes were up to 8% too small.", "caveats": ["In our tests on magnetic metals, MS2's runs in VASP on one structure settled in states up to 0.17 eV per atom apart."]}, "values": {"volume_Å3_per_atom": 14.32, "density_g_per_cm3": 9.36, "formation_energy_eV_per_atom": -0.457, "band_gap_eV": 0.0, "magnetic_order": "antiferromagnetic", "net_spin_moment_μB_per_formula_unit": 0.0, "largest_atomic_spin_moment_μB": 3.97}, "structure": {"cell": {"a": 2.8, "c": 3.652}, "sites": [["Mn", "1a", 0, 0, 0], ["Pd", "1d", 0.5, 0.5, 0.5]], "relaxed_in": "MS2", "starting_structure": "a calculated one from the Materials Project", "before_relaxation": {"space_group": "Pm-3m", "cell": {"a": 3.11}, "sites": [["Mn", "1a", 0, 0, 0], ["Pd", "1b", 0.5, 0.5, 0.5]]}}, "measured": ["Measured at an unlisted temperature: a = 2.877 Å and c = 3.585 Å (Philosophical Magazine, Serie 8 16, 1063, 1967; COD 1522067). The relaxed volume is 3.5% smaller."], "notes_on_the_results": {"notes": ["Relaxed MnPd: space group P4/mmm, 2 atoms in the primitive cell, 14.32 Å³ per atom, 9.36 g/cm³", "The crystal began in space group Pm-3m with 2 atoms in the primitive cell, and lost some of that symmetry.", "Neighbours: Mn has 8 Pd at 2.69 Å and 4 Mn at 2.80 Å [cuboctahedron]. Pd has 8 Mn at 2.69 Å and 4 Pd at 2.80 Å [cuboctahedron].", "Formation energy: −0.457 eV per atom, from antiferromagnetic distorted δ-Mn (space group I4/mmm, not its usual form) and fcc Pd (space group Fm-3m, ferromagnetic in MS2, unlike the real metal).", "Magnetism: antiferromagnetic, with no net moment. Spins are opposed in all of the Mn–Mn pairs at 2.80 Å and in none at 3.65 Å. The spins form alternating (110) layers, 2.0 Å apart. The moments within atomic spheres, whose radii are about 0.4 of each atom's shortest bond and so grow with it, are Mn ±3.97 μB.", "This is the lowest state found from seven collinear starts. On the structure relaxed from parallel spins, rougher runs with fewer k-points give the states these energies in meV per Mn, by the share of Mn–Mn pairs that are opposed: all at 3.09 Å, −47; this order (2/3 at 3.09 Å), −29; half at 3.09 Å, −9.7; 5/6 at 3.09 Å, −4.4; parallel, 0. With each relaxed and with the full k-points, this state lies 264 meV per Mn below parallel spins. The order that is lowest in the list ends 220 meV per Mn above this one. The list leaves out further states, from +11.9 up.", "This order ends lower than in the list, after a relaxation that strains the crystal by up to 16.6%.", "Band gap (MS2): none, so it is a metal. Its electrons could fill whole bands, but these overlap the next by at least 1.82 eV. The density of states at the Fermi level, averaged over about 0.1 eV, is 0.10 per eV per atom."]}, "run_times": {"this_calculation": ["VASP, MS2 single point, 11 runs (spin-polarised, light settings): from 44 s (2 atoms, 256 k-points) to 17 min (8 atoms, 432 k-points) on 4 vCPUs, summing to 37 min.", "VASP, MS2 single point (8 atoms, 432 k-points, spin-polarised, light settings): 6.7 min on 16 vCPUs (AMD EPYC).", "The learned potential PET-OMat, finite-difference Hessian to precondition DFT's relaxation, 10 runs: from 11 s to 15 s (both of those: 4 atoms) on 4 vCPUs (AMD EPYC), summing to 2.1 min.", "VASP, MS2 relaxation (2 atoms, 1,458 k-points, spin-polarised, 3 steps): 6.4 min on 4 vCPUs (AMD EPYC).", "VASP, MS2 relaxation, 9 runs (spin-polarised): from 4.4 min (4 atoms, 7×7×7 k-mesh, 3 steps) to 17 min (4 atoms, 1,782 k-points, 4 steps) on 16 vCPUs, summing to 92 min.", "VASP, MS2 single point with band energies (4 atoms, 1,936 k-points, bands at 193 k-points, spin-polarised): 9.1 min on 16 vCPUs (Intel Xeon).", "Together these used 32 vCPU-hours."]}}